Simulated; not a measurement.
{"formula": "MnFe6Si", "space_group": "Cmmm", "property": "magnetic ground state among collinear orders", "method": {"name": "r²SCAN", "program": "dft", "known_error": "On metals of V to Ni other than oxides and halides in our tests, it told rightly whether a magnet has a net moment or is an antiferromagnet in 82 of 96, made strong magnets' net moments 14% too large on average, and gave moments to 13 of 22 that have no magnetic order. Its competing phases and elements may have used any of our builds. Put on one zero, their energies agreed within 0.13 meV per atom in nine of ten, but about one magnetic run in fifty ended in another state."}, "notes": ["The moments are spins alone, and a site's is that within a sphere whose radius is about 0.4 of its atom's shortest bond.", "A label such as Mn1 counts that element's sites, in the structure's order.", "Moments that are too large can reverse the polarisation's sign, as they do in iron.", "r²SCAN puts the magnetic metals Cr, Fe and Co too low in energy beside many of their compounds, so one that has been made can seem unstable, most of all where that element is among its competing phases.", "In our tests r²SCAN made most magnetic metals' net moments too large, a few by over half. A weak moment can be several times too large, and even a large one may not be real."], "caution": "Some of these results are doubtful; see the notes after them.", "structure": {"cell": {"a": 7.136, "b": 10.218, "c": 10.198}, "sites": [["Mn", "4i", 0, 0.2441, 0], ["Mn", "4k", 0, 0, 0.248], ["Fe", "2a", 0, 0, 0], ["Fe", "2b", 0.5, 0, 0], ["Fe", "2c", 0.5, 0, 0.5], ["Fe", "2d", 0, 0, 0.5], ["Fe", "8n", 0, 0.2497, 0.253], ["Fe", "16r", 0.2442, 0.3757, 0.1268], ["Fe", "16r", 0.2462, 0.3748, 0.3762], ["Si", "4j", 0, 0.2448, 0.5], ["Si", "4l", 0, 0.5, 0.2491]], "relaxed_in": "r²SCAN", "starting_structure": "a calculated one from the Alexandria database"}, "values": {"magnetic_order": "ferrimagnetic", "kind_of_order_is_decided_in_this_method": true, "net_moment_μB_per_formula_unit": 9.9, "magnetisation_T": 1.24, "site_moments_μB": {"Mn1": -3.69, "Mn2": -3.74, "Fe1": 2.29, "Fe2": 2.35, "Fe3": 2.52, "Fe4": 2.43, "Fe5": 2.41, "Fe6": 2.35, "Fe7": 2.48, "Si1": -0.17, "Si2": -0.17}, "spin_polarisation_at_fermi_level_percent": -40, "list_of_orders": [{"order": "the ground state's order (spins opposed in all of the Fe1–Mn1 pairs at 2.49 Å, none of the Fe3–Fe7 pairs at 2.51 Å, all of the Fe1–Mn2 pairs at 2.53 Å and all of the Fe6–Mn2 pairs at 2.54 Å)", "energy_meV_per_magnetic_atom": -55}, {"order": "spins opposed in none of the Fe1–Mn1 pairs at 2.49 Å, none of the Fe3–Fe7 pairs at 2.51 Å, all of the Fe1–Mn2 pairs at 2.53 Å and all of the Fe6–Mn2 pairs at 2.54 Å", "energy_meV_per_magnetic_atom": -29}, {"order": "spins opposed in all of the Fe1–Mn1 pairs at 2.49 Å, none of the Fe3–Fe7 pairs at 2.51 Å, none of the Fe1–Mn2 pairs at 2.53 Å and none of the Fe6–Mn2 pairs at 2.54 Å", "energy_meV_per_magnetic_atom": -22}, {"order": "parallel spins", "energy_meV_per_magnetic_atom": 0}]}, "ground_state": {"method": "r²SCAN", "program": "dft", "energy_above_hull_meV_per_atom": 84}, "notes_on_the_results": {"notes": ["By their coarse meshes of k-points, the list's energies can be several meV off.", "The polarisation is averaged over about 0.1 eV, and is negative since it favours the minority spin.", "Spins are opposed in all of the Fe1–Mn1 pairs at 2.49 Å and in none of the Fe5–Fe7 pairs at 2.51 Å.", "This is the lowest state found from 75 collinear starts. The list's distances and energies, per Mn or Fe atom, are from rougher runs with fewer k-points, on one structure close to the final one. With the two compared states relaxed and with the full k-points, this state lies 18.7 meV per Mn or Fe atom below parallel spins. The list leaves out further states, from +7.2 up."]}}